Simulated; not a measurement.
{"material": "amorphous Ta₂O₅", "defect": "interstitial O", "method": "These results are calculated by density functional theory, in the hybrid HSE06 unless a key names another functional. The film is modelled by 6 periodic cells, with no surface, which were chosen from 8 for a low energy and a wide gap. First the learned potential PET-MAD-S 1.6 quenched them from the melt at about 70 K/ps, with springs to keep hot anions from pairing. r²SCAN then aged each by keeping whichever of over 100 local disturbances lowered it, and r²SCAN+rVV10 relaxed it to zero stress. Plain r²SCAN then relaxed its atoms once more. Each site is a random hollow of a cell. The film only relaxes about the defect, and isn't melted or annealed with it. The search can move the defect by a bond or more, and to another place at each charge. Our plane-wave PAW DFT code relaxed each charge at fixed volume and spin, first in r²SCAN (500 eV) from distorted starts and from the neighbouring charges' structures, and then in HSE06 (450 eV) from the best of those, at Γ. Spin–orbit coupling and zero-point motion are left out. Charged cells have Kumagai and Oba's correction, and vertical levels that of Gake et al., both in our own code, with the film's dielectric constants from perturbation theory in r²SCAN, at Γ in one to three of its cells.", "known_error": "In our tests, mostly on vacancies, H and main-group guests in oxides and nitrides, a site's thermodynamic level in HSE06 moved by 0.05 eV in VASP at the same structures (root mean square), by 0.2 in a cell four times as large, and by 0.2 with 60% more starts, which moved a mean of six sites by 0.1. Most hardly moved, and a few by 1 eV or more. Those starts moved HSE06's vertical levels by 0.4 eV, and formation energies in both HSE06 and r²SCAN by 0.2, apart from two sites in Si₃N₄. Where we compared them, HSE06's gaps of such cells lay from about 1.5 eV under measured ones (SiO₂ and AlN) to about 1 over (Nb₂O₅), so whether a level near an edge is in a real film's gap isn't settled.", "check_against_measurements": "In HSE06, eleven vertical levels in amorphous oxides were 0.9 eV from measured absorption, photoemission and detrapping energies (root mean square), which misses our bar of 0.6, though an absorption also has the attraction that these leave out. The error in a change was 1.2 eV, against 2.1 for predicting none. HSE06's thermodynamic levels in two silicate glasses failed against redox potentials in melts: under 80% of pairs were in order, and changes were worse than predicting none. A melt compensates each charge and these cells don't, and the errors follow the defect's charge, by about 1 eV for each unit.", "definitions": "A level is the Fermi level at which two relaxed charges are equal in energy, whatever barrier lies between them. A vertical level keeps the atoms of its first charge, and has no attraction between electron and hole. Each method's edges are its own highest filled and lowest empty levels of the same cell with nothing added. They can be tail states, and they and the film's own traps can lie on the miscoordinated atoms that a fast quench leaves. U is the level at which a charge gains an electron less that at which it loses one. It is given only at sites where every carrier is on or beside the defect, so its mean needn't be the difference of the mean levels. A carrier counts as spread if under about half of it lies in a sphere of 15 atoms' volume. So small a cell can't hold a shallow, hydrogen-like state. A state with no unpaired electron is spin-restricted. Each method has its own state of each charge, which is the lowest that it found, except that one with a spread carrier has to be 0.7 eV lower to count, and one with a carrier trapped elsewhere 0.5 eV. Charges that weren't tried can be lower, as the film itself can trap further carriers. A bond is any contact within 0.45 Å of the covalent radii's sum that no third atom bridges at over 80°. Formation energies have the Fermi level at the method's own valence edge, and exchange atoms with O₂ molecules. They leave out what the glass itself gained, where undoing the defect shows a gain. An atom's spin or share is that in its Voronoi cell.", "charges_tried": ["+1", "0", "−1", "−2"], "site": "2 of 6", "place_angstrom": [10.7, 10.36, 3.69], "the_host_cells_atoms_by_number_of_bonds_in_r2scan": {"O": {"2": 39, "3": 36}, "Ta": {"5": 3, "6": 19, "7": 7, "8": 1}}, "structure_before_relaxing_made_from_the_r2scan_host": {"lattice_angstrom": [[10.972, 0.326, 0.178], [0.326, 10.692, 0.306], [0.178, 0.302, 11.403]], "positions_angstrom": {"O1": [9.12, 1.11, 5.41], "O2": [6.64, 9.66, 9.04], "O3": [6.94, 6.23, 7.43], "O4": [2.41, 11.3, 6.2], "O5": [-0.69, 6.85, 5.86], "O6": [0.71, 10.57, 8.87], "O7": [4.7, 2.61, 10.35], "O8": [5.0, 7.22, 8.99], "O9": [5.05, 10.96, 4.93], "O10": [4.13, 5.21, 5.41], "O11": [1.78, 2.2, 9.85], "O12": [7.24, 2.14, 0.61], "O13": [6.12, 8.64, 3.87], "O14": [2.3, 6.56, 7.61], "O15": [3.1, 6.68, 10.69], "O16": [1.21, -0.17, 0.06], "O17": [9.2, 5.9, 4.28], "O18": [11.85, 8.94, 10.78], "O19": [10.72, 2.73, 11.84], "O20": [6.11, 3.66, 3.48], "O21": [3.36, 7.73, 4.37], "O22": [10.75, 1.38, 3.61], "O23": [0.74, 7.41, 3.54], "O24": [1.09, 4.45, 0.43], "O25": [10.9, 8.22, 8.24], "O26": [6.83, 5.93, 4.72], "O27": [7.34, 10.65, 6.46], "O28": [9.76, 2.86, 9.66], "O29": [2.49, 4.42, 9.53], "O30": [5.36, 8.13, 11.57], "O31": [5.08, 6.54, 2.51], "O32": [4.83, 9.87, 7.11], "O33": [9.37, 0.71, 1.64], "O34": [8.5, 4.32, 6.14], "O35": [7.92, 8.31, 6.05], "O36": [9.06, 9.84, 4.25], "O37": [0.17, 4.16, 8.31], "O38": [1.68, 2.04, 1.8], "O39": [10.62, 2.53, 6.91], "O40": [9.73, 5.13, 11.0], "O41": [7.64, 4.14, 8.94], "O42": [5.32, 7.67, 6.09], "O43": [-1.21, 10.54, 10.7], "O44": [2.3, 7.06, 1.43], "O45": [9.37, 5.84, 7.84], "O46": [1.03, 5.11, 5.94], "O47": [9.27, 8.24, 10.52], "O48": [0.05, 4.51, 2.79], "O49": [8.17, 2.11, 7.61], "O50": [3.13, 0.96, 8.37], "O51": [4.05, 9.06, 2.14], "O52": [7.53, 6.54, 10.31], "O53": [1.52, 9.93, 2.88], "O54": [2.13, 5.14, 3.78], "O55": [3.35, 3.11, 3.4], "O56": [2.87, 3.1, 7.06], "O57": [10.34, 6.9, 1.13], "O58": [4.72, 1.64, 1.7], "O59": [1.23, 2.74, 4.7], "O60": [5.44, 5.37, 10.97], "O61": [3.26, 9.29, 9.56], "O62": [6.61, 10.23, 1.36], "O63": [3.38, 4.55, 1.39], "O64": [5.05, 10.72, 10.9], "O65": [4.38, 2.5, 5.35], "O66": [4.72, 4.62, 8.47], "O67": [7.19, 1.25, 9.94], "O68": [7.52, 7.62, 1.45], "O69": [7.94, 5.13, 1.75], "O70": [11.21, 10.17, 6.13], "O71": [0.66, 6.06, 9.71], "O72": [6.82, 1.14, 3.43], "O73": [8.72, 3.01, 3.49], "O74": [9.09, 10.19, 8.16], "O75": [5.35, 1.66, 7.69], "Ta76": [2.46, 8.34, 2.86], "Ta77": [4.45, 6.31, 12.17], "Ta78": [7.82, 4.61, 3.48], "Ta79": [5.12, 9.08, 9.89], "Ta80": [0.24, 5.82, 4.24], "Ta81": [0.33, 6.09, 7.58], "Ta82": [2.77, 3.79, 5.21], "Ta83": [5.98, 8.61, 1.94], "Ta84": [0.95, 6.64, -0.04], "Ta85": [8.39, 6.34, 6.15], "Ta86": [1.78, 3.88, 2.24], "Ta87": [0.42, 0.71, 1.55], "Ta88": [5.6, 1.16, 0.05], "Ta89": [11.29, 4.23, 10.46], "Ta90": [8.83, 1.56, -0.27], "Ta91": [9.37, 9.85, 6.15], "Ta92": [8.78, 6.74, 11.74], "Ta93": [8.68, 1.03, 3.46], "Ta94": [0.26, 1.14, 5.36], "Ta95": [10.26, 9.46, 9.58], "Ta96": [5.11, 2.06, 3.51], "Ta97": [3.45, 2.87, 8.94], "Ta98": [7.32, 11.47, 8.37], "Ta99": [3.45, 6.04, 8.92], "Ta100": [6.5, 5.53, 9.11], "Ta101": [6.09, 9.38, 5.7], "Ta102": [3.84, 0.93, 6.44], "Ta103": [4.97, 6.63, 4.59], "Ta104": [2.15, 10.82, 9.91], "Ta105": [9.28, 3.69, 7.79], "O106": [10.7, 10.36, 3.69]}}, "gap_in_hse06_ev": 4.84, "gap_in_r2scan_ev": 3.73, "levels": [{"charges": "+1/0", "above_valence_edge_in_hse06_ev": 1.78, "below_conduction_edge_in_hse06_ev": 3.06, "above_valence_edge_in_r2scan_ev": 0.95}, {"charges": "0/−1", "above_valence_edge_in_hse06_ev": 2.35, "below_conduction_edge_in_hse06_ev": 2.49, "above_valence_edge_in_r2scan_ev": 1.41}, {"charges": "−1/−2", "above_valence_edge_in_hse06_ev": 1.58, "below_conduction_edge_in_hse06_ev": 3.26, "above_valence_edge_in_r2scan_ev": 0.84}, {"charges": "0/−2", "above_valence_edge_in_hse06_ev": 1.97, "below_conduction_edge_in_hse06_ev": 2.88, "above_valence_edge_in_r2scan_ev": 1.12}], "vertical_levels": [{"from_charge": "+1", "to_charge": "0", "above_valence_edge_in_hse06_ev": 4.03, "below_conduction_edge_in_hse06_ev": 0.81}, {"from_charge": "−1", "to_charge": "−2", "above_valence_edge_in_hse06_ev": 3.7, "below_conduction_edge_in_hse06_ev": 1.15}, {"from_charge": "−2", "to_charge": "−1", "above_valence_edge_in_hse06_ev": 0.12, "below_conduction_edge_in_hse06_ev": 4.73}], "u_by_charge_in_hse06_ev": {"0": 0.57, "−1": -0.77}, "states_in_hse06": [{"charge": "+1", "unpaired_electrons": 1, "carriers": "on or beside the defect", "lowest_of_the_charges_tried_at_fermi_levels": "below 1.78 eV", "formation_energy_in_hse06_ev": -0.6, "formation_energy_in_r2scan_ev": 0.04, "correction_included_in_hse06_ev": 0.13, "bonds_of_the_added_O": "O at 1.29, Ta at 2.18 Å", "O_atoms_that_moved_over_1.2_angstrom_and_may_have_moved_the_defect": 2, "new_bonds_between_anions": ["O36–O106 at 1.29 Å"], "atoms_with_most_spin": [{"atom": "O106", "spin": 0.52}, {"atom": "O36", "spin": 0.47, "from_the_added_atom_angstrom": 1.3, "bonds": "O at 1.29, Ta at 2.11 Å"}], "unpaired_electrons_tried_in_either_method": [1, 3], "starts": {"HSE06": 1, "r²SCAN": 25}, "largest_force_ev_per_angstrom": 0.026, "relaxed_positions_of_atoms_that_moved_over_0.15_angstrom": {"O1": [8.72, 0.11, 5.24], "O3": [7.02, 6.41, 7.51], "O4": [2.66, 11.59, 6.09], "O5": [-0.79, 7.24, 5.9], "O6": [0.63, 10.55, 9.03], "O17": [9.34, 5.89, 4.44], "O18": [11.75, 8.84, 10.9], "O20": [6.22, 3.6, 3.59], "O22": [10.77, 1.27, 3.76], "O25": [10.71, 8.32, 8.29], "O27": [6.66, 10.98, 6.61], "O32": [4.59, 9.74, 7.0], "O33": [9.43, 0.89, 1.63], "O34": [8.31, 4.36, 6.03], "O35": [7.87, 8.53, 6.06], "O36": [8.53, 9.58, 3.14], "O39": [10.51, 2.56, 6.7], "O41": [7.62, 4.19, 8.79], "O43": [-1.34, 10.56, 10.81], "O45": [9.4, 5.83, 7.6], "O46": [0.87, 5.29, 6.02], "O47": [9.19, 8.17, 10.72], "O52": [7.6, 6.36, 10.44], "O56": [2.94, 3.27, 7.05], "O59": [1.28, 2.94, 4.59], "O65": [4.62, 2.5, 5.4], "O68": [7.43, 7.46, 1.49], "O69": [8.17, 5.03, 2.07], "O70": [11.37, 10.39, 6.36], "O73": [8.75, 2.75, 3.79], "O74": [9.02, 10.16, 8.29], "O75": [5.26, 1.83, 7.94], "Ta78": [7.93, 4.41, 3.82], "Ta82": [3.01, 3.73, 5.21], "Ta84": [0.93, 6.52, 0.05], "Ta85": [8.3, 6.53, 6.11], "Ta91": [9.82, 9.44, 6.67], "Ta92": [8.77, 6.53, 11.96], "Ta93": [8.72, 0.81, 3.51], "Ta94": [0.56, 1.28, 5.32], "Ta95": [10.18, 9.43, 9.9], "Ta96": [5.21, 1.95, 3.53], "Ta102": [4.12, 0.91, 6.51], "O106": [9.79, 9.49, 3.42]}}, {"charge": "0", "unpaired_electrons": 0, "carriers": "on or beside the defect", "lowest_of_the_charges_tried_at_fermi_levels": "above 1.78 eV and below 1.97 eV", "formation_energy_in_hse06_ev": 1.18, "formation_energy_in_r2scan_ev": 1.0, "bonds_of_the_added_O": "O at 1.44, Ta at 2.07, Ta at 2.24 Å", "O_atoms_that_moved_over_1.2_angstrom_and_may_have_moved_the_defect": 1, "new_bonds_between_anions": ["O70–O106 at 1.43 Å"], "other_minima": [{"uncorrected_energy_over_this_in_hse06_ev": 0.12, "unpaired_electrons": 0}, {"uncorrected_energy_over_this_in_hse06_ev": 1.31, "unpaired_electrons": 2}], "unpaired_electrons_tried_in_either_method": [0, 2], "starts": {"HSE06": 4, "r²SCAN": 26}, "largest_force_ev_per_angstrom": 0.029, "relaxed_positions_of_atoms_that_moved_over_0.15_angstrom": {"O6": [0.66, 10.58, 9.03], "O70": [11.27, 10.34, 6.87], "O106": [11.36, 9.98, 5.49]}}, {"charge": "−1", "unpaired_electrons": 1, "carriers": "on or beside the defect", "formation_energy_in_hse06_ev": 3.53, "formation_energy_in_r2scan_ev": 2.41, "correction_included_in_hse06_ev": 0.01, "bonds_of_the_added_O": "Ta at 1.98, Ta at 2.06 Å", "O_atoms_that_moved_over_1.2_angstrom_and_may_have_moved_the_defect": 1, "atoms_with_most_spin": [{"atom": "O106", "spin": 0.54}, {"atom": "O53", "spin": 0.49, "from_the_added_atom_angstrom": 2.1, "bonds": "Ta at 1.93, Ta at 2.11 Å"}], "unpaired_electrons_tried_in_either_method": [1], "starts": {"HSE06": 1, "r²SCAN": 20}, "largest_force_ev_per_angstrom": 0.015, "relaxed_positions_of_atoms_that_moved_over_0.15_angstrom": {"O16": [1.41, -0.08, 0.02], "O23": [0.85, 7.37, 3.73], "O53": [2.12, 10.37, 3.18], "Ta76": [2.36, 8.48, 2.85], "O106": [11.57, 9.67, 2.42]}}, {"charge": "−2", "unpaired_electrons": 0, "lowest_of_the_charges_tried_at_fermi_levels": "above 1.97 eV", "formation_energy_in_hse06_ev": 5.11, "formation_energy_in_r2scan_ev": 3.24, "correction_included_in_hse06_ev": 0.16, "bonds_of_the_added_O": "Ta at 1.90, Ta at 1.99 Å", "O_atoms_that_moved_over_1.2_angstrom_and_may_have_moved_the_defect": 1, "unpaired_electrons_tried_in_either_method": [0], "starts": {"HSE06": 2, "r²SCAN": 13}, "largest_force_ev_per_angstrom": 0.01, "relaxed_positions_of_atoms_that_moved_over_0.15_angstrom": {"O11": [1.77, 2.28, 9.71], "O16": [1.52, 0.03, -0.01], "O21": [3.35, 7.68, 4.23], "O23": [0.82, 7.43, 3.74], "O51": [4.01, 8.95, 2.02], "O53": [2.23, 10.4, 3.25], "O60": [5.31, 5.46, 10.89], "Ta76": [2.3, 8.56, 2.84], "Ta87": [0.53, 0.38, 1.64], "O106": [11.65, 9.5, 2.05]}}]}